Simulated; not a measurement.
{"material": "amorphous SiO₂/largely crystalline HfO₂ with an oxide layer of 50% B and 50% Ca", "family": "dipole layers between amorphous silica and largely crystalline hafnia", "design": {"dopant": "Ca", "codopant": "B", "share": 50}, "added_cations_1e14_per_cm2": {"B": 3.63, "Ca": 3.63}, "method": "Learned potentials made this structure. NEP89 quenched the two films, and PET-MAD relaxed them, and then, with every mass set to 25 u, melted the middle of the stack at 5000 K, held it at 3200 K for 4.5 ps, cooled it to 1400 K in 9 ps and then to 100 K, and relaxed it. r²SCAN at 500 eV (PAW, Γ point, dipole correction) then relaxed it for up to 12 steps, towards 0.12 eV/Å. Atoms tagged 0 stayed where the potentials put them, and those tagged 2 moved as one body. The undoped stacks' and crystalline oxides' values were calculated beforehand in the DFT code, with the same PAW files. A threshold shift is the vacuum step of a blank, which is the same stack with a layer of HfO₂, less this stack's.", "check_against_measurements": "This method missed its check: for six elements, differences between mean shifts were 0.32 V off, where 0.25 was allowed and predicting no change gives 0.44. That supports a large change's direction, and not its size. The other quantities are unchecked. No measured shift was compared for B. No measured shift was compared for Ca.", "limits": "There is no silicon channel, gate metal or fixed charge, and the layer was put at the interface by hand. The potentials have no explicit long-range electrostatics. PET-MAD's energies favour large dipoles more than r²SCAN's do, so it probably exaggerates differences between layers. The slab's free faces can set its gap. The melt's height is fixed by an assumed volume for each oxide, which the added thickness mostly repeats.", "note": "This is one small glass. Its step scatters from glass to glass by 0.6 to 1.2 V, depending on the layer, so only the mean of many is a prediction. A state's shares are as the DFT code divides it among the atoms, and another division would give other shares.", "zero_of_the_shifts": "The blank only adds HfO₂ to HfO₂, which should shift nothing, yet its vacuum step lies 0.26 ± 0.05 V from that of the stack with no layer, for an unknown cause. So the zero of these shifts is unsure by about that much, and those from the blank were mostly more negative than the measured ones.", "threshold_shift_of_all_cells_V": {"mean": -0.657, "standard_error": 0.076, "cells": 128, "mean_from_the_stack_with_no_layer": -0.392}, "r2SCAN": {"vacuum_step_hafnia_less_silica_eV": -0.548, "slab_gap_eV": 4.101, "highest_filled_state_shares": {"O": 0.94, "Si": 0.0, "Hf": 0.05, "B": 0.0, "Ca": 0.0}, "lowest_empty_state_shares": {"O": 0.43, "Si": 0.0, "Hf": 0.54, "B": 0.01, "Ca": 0.02}, "threshold_shift_V": -0.977, "largest_force_left_eV_per_angstrom": 0.109, "dopants": {"B": {"effective_coordination_number": 2.98, "oxygen_bond_angstrom": 1.375, "share_of_its_oxygens_on_Si": 0.25, "share_of_its_oxygens_on_Hf": 0.75}, "Ca": {"effective_coordination_number": 4.85, "oxygen_bond_angstrom": 2.383, "share_of_its_oxygens_on_Si": 0.28, "share_of_its_oxygens_on_Hf": 0.72}}, "Si_O_Si_bridges": 45, "oxygens_on_one_Si": 6, "O_O_bonds": 0}, "structure_from_the_learned_potentials": {"cell_angstrom": [10.5, 10.5, 29.0], "elements": "O Si Si O O O Si O O O O Si O Si Si O Si Si O O O Si Si O O O O O O O O O Si O O O Si Si O O O Si O O O O Si O Si O Si O O O O Si O O Si Si O O Si Si O O Si O Si O O O Hf O O Hf O O Hf O O O Hf Hf Hf O O Hf O O Hf O O Hf O O O Hf O O O O O O Hf Hf O O O O O O O O O O O Hf Hf O O O O O O Hf Hf O O Hf O O Hf Hf Hf O O O O Hf O Hf Hf Hf O O B B Ca Ca O O Ca B O O Ca O O B O O", "tags": "110111100111101011111011101101111001010000000011000001100111110010010000122122112221122122111222111111122111211212221221112122122211222221111221111111111111111111", "positions_angstrom": [[1.528, 2.558, 9.886], [1.882, 8.068, 9.59], [0.545, 3.571, 9.058], [0.785, 1.718, 12.545], [10.146, 4.178, 10.221], [6.364, 3.431, 12.611], [5.174, 2.397, 12.128], [4.433, 6.752, 5.471], [5.133, 9.379, 5.967], [8.412, 9.389, 10.564], [4.834, 5.5, 9.687], [9.498, 5.407, 10.986], [9.01, 0.164, 12.706], [8.955, 9.348, 7.107], [5.616, 10.01, 13.235], [5.259, 4.156, 5.527], [0.348, 7.534, 12.182], [8.388, 9.265, 12.172], [1.319, 7.492, 13.48], [5.209, 2.146, 10.48], [8.462, 5.009, 12.148], [8.358, 6.497, 8.361], [3.747, 9.884, 11.091], [5.987, 6.028, 12.269], [3.897, 2.826, 12.999], [4.256, 7.725, 7.908], [8.925, 6.482, 9.889], [0.279, 5.99, 11.766], [6.817, 6.023, 8.285], [5.782, 1.058, 12.886], [9.375, 8.064, 12.587], [6.871, 9.086, 12.702], [5.874, 0.865, 9.616], [9.848, 2.943, 8.084], [9.446, 10.3, 8.321], [4.193, 9.385, 12.597], [4.066, 5.213, 5.905], [1.176, 1.384, 10.96], [5.896, 3.523, 7.937], [5.955, 1.586, 6.012], [10.474, 4.151, 5.794], [6.244, 3.152, 6.391], [1.408, 8.662, 8.144], [2.59, 8.597, 5.904], [10.284, 9.016, 6.182], [8.441, 7.936, 7.681], [6.867, 4.806, 11.855], [10.255, 0.806, 10.429], [6.064, 0.06, 6.625], [7.864, 3.404, 6.205], [1.165, 8.214, 6.611], [2.559, 4.74, 5.457], [1.379, 4.453, 7.96], [7.5, 1.076, 9.654], [2.544, 0.492, 11.081], [1.242, 4.994, 6.409], [0.971, 6.608, 6.44], [2.398, 6.539, 9.383], [10.246, 0.831, 13.489], [8.9, 0.208, 9.759], [5.234, 10.203, 10.54], [6.986, 4.294, 10.276], [9.262, 3.897, 6.869], [3.867, 6.323, 8.698], [3.238, 8.725, 10.144], [5.434, 0.229, 8.125], [4.122, 8.143, 6.31], [0.846, 8.309, 10.829], [6.134, 4.733, 8.998], [9.126, 5.378, 7.511], [7.634, 10.082, 6.468], [3.843, 5.244, 7.504], [3.734, 2.425, 17.887], [5.698, 7.77, 21.726], [5.696, 10.493, 21.533], [8.117, 10.108, 16.592], [9.197, 7.769, 21.725], [7.449, 5.283, 23.487], [9.494, 4.827, 16.201], [8.175, 3.607, 15.187], [9.2, 10.492, 21.533], [0.446, 2.842, 23.537], [9.197, 3.99, 23.114], [0.429, 2.409, 17.871], [4.639, 9.564, 16.674], [3.946, 5.284, 23.488], [9.195, 2.518, 21.725], [3.564, 5.96, 16.358], [3.946, 8.092, 23.54], [7.447, 2.842, 23.543], [0.389, 7.877, 17.899], [0.407, 1.301, 19.804], [7.482, 4.096, 19.775], [9.198, 9.239, 23.116], [0.448, 8.091, 23.539], [0.448, 0.034, 23.49], [0.668, 10.256, 14.295], [2.159, 5.403, 19.443], [5.613, 5.503, 15.374], [7.414, 5.217, 17.046], [7.398, 6.62, 19.84], [9.074, 9.014, 18.051], [0.392, 6.323, 19.845], [0.446, 5.284, 23.488], [2.198, 3.989, 23.114], [8.932, 5.412, 19.392], [7.506, 1.42, 15.672], [3.43, 9.32, 18.26], [7.447, 0.032, 23.49], [0.703, 9.171, 19.401], [3.97, 7.79, 15.791], [9.199, 5.243, 21.53], [5.239, 3.528, 18.556], [2.198, 10.492, 21.533], [5.698, 5.244, 21.531], [5.698, 2.518, 21.727], [6.46, 9.378, 17.283], [5.698, 3.99, 23.114], [7.447, 6.654, 22.014], [0.814, 8.767, 16.181], [2.077, 6.453, 17.684], [9.644, 6.353, 17.583], [2.198, 2.518, 21.725], [7.715, 1.008, 19.83], [3.947, 2.842, 23.54], [3.947, 1.403, 22.016], [5.844, 5.243, 19.442], [7.448, 8.091, 23.541], [2.196, 5.243, 21.531], [2.197, 9.239, 23.115], [2.001, 3.612, 18.682], [3.955, 6.093, 19.894], [0.446, 6.654, 22.013], [5.698, 9.24, 23.116], [0.446, 1.403, 22.014], [2.197, 7.77, 21.723], [3.947, 0.033, 23.491], [4.663, 1.146, 16.692], [1.99, 1.151, 17.642], [2.321, 10.488, 19.339], [0.5, 3.446, 16.141], [7.446, 1.404, 22.016], [3.947, 6.654, 22.013], [9.352, 10.467, 19.468], [3.597, 3.79, 16.231], [9.209, 9.282, 15.199], [0.088, 9.391, 15.226], [6.205, 5.63, 16.621], [5.606, 3.093, 14.99], [2.149, 3.389, 14.412], [9.479, 3.838, 18.158], [5.298, 6.102, 17.59], [5.01, 7.197, 13.752], [1.23, 6.394, 14.357], [2.419, 5.726, 14.623], [9.327, 1.053, 17.614], [7.35, 2.526, 18.297], [3.702, 1.406, 19.752], [0.058, 5.941, 14.875], [8.422, 2.278, 15.104], [5.524, 9.66, 14.766], [9.59, 1.86, 14.519]]}, "structure_after_r2SCAN": {"cell_angstrom": [10.5, 10.5, 29.0], "elements": "O Si Si O O O Si O O O O Si O Si Si O Si Si O O O Si Si O O O O O O O O O Si O O O Si Si O O O Si O O O O Si O Si O Si O O O O Si O O Si Si O O Si Si O O Si O Si O O O Hf O O Hf O O Hf O O O Hf Hf Hf O O Hf O O Hf O O Hf O O O Hf O O O O O O Hf Hf O O O O O O O O O O O Hf Hf O O O O O O Hf Hf O O Hf O O Hf Hf Hf O O O O Hf O Hf Hf Hf O O B B Ca Ca O O Ca B O O Ca O O B O O", "tags": "110111100111101011111011101101111001010000000011000001100111110010010000122122112221122122111222111111122111211212221221112122122211222221111221111111111111111111", "positions_angstrom": [[1.566, 2.561, 9.825], [1.913, 8.092, 9.592], [0.545, 3.571, 9.058], [0.84, 1.796, 12.463], [10.205, 4.204, 10.244], [6.337, 3.612, 12.598], [5.228, 2.505, 12.072], [4.433, 6.752, 5.471], [5.133, 9.379, 5.967], [8.428, 9.476, 10.617], [4.826, 5.48, 9.684], [9.563, 5.455, 10.982], [9.079, 0.276, 12.76], [8.955, 9.348, 7.107], [5.708, 10.21, 13.208], [5.259, 4.156, 5.527], [0.402, 7.629, 12.16], [8.462, 9.376, 12.224], [1.474, 7.652, 13.368], [5.23, 2.231, 10.419], [8.522, 5.046, 12.131], [8.358, 6.497, 8.361], [3.778, 9.914, 11.105], [6.127, 6.214, 12.13], [3.931, 2.828, 12.943], [4.256, 7.725, 7.908], [8.961, 6.499, 9.874], [0.32, 6.079, 11.764], [6.817, 6.023, 8.285], [5.99, 1.194, 12.708], [9.447, 8.166, 12.624], [6.942, 9.181, 12.78], [5.88, 0.916, 9.595], [9.848, 2.943, 8.084], [9.446, 10.3, 8.321], [4.281, 9.548, 12.632], [4.066, 5.213, 5.905], [1.206, 1.408, 10.908], [5.896, 3.523, 7.937], [5.955, 1.586, 6.012], [10.474, 4.151, 5.794], [6.244, 3.152, 6.391], [1.408, 8.662, 8.144], [2.59, 8.597, 5.904], [10.284, 9.016, 6.182], [8.441, 7.936, 7.681], [6.931, 4.917, 11.801], [10.264, 0.862, 10.393], [6.064, 0.06, 6.625], [7.864, 3.404, 6.205], [1.165, 8.214, 6.611], [2.559, 4.74, 5.457], [1.379, 4.453, 7.96], [7.507, 1.115, 9.61], [2.551, 0.487, 11.019], [1.242, 4.994, 6.409], [0.971, 6.608, 6.44], [2.4, 6.554, 9.376], [10.362, 0.948, 13.476], [8.908, 0.255, 9.749], [5.243, 10.257, 10.518], [7.033, 4.324, 10.252], [9.262, 3.897, 6.869], [3.867, 6.323, 8.698], [3.274, 8.685, 10.232], [5.434, 0.229, 8.125], [4.122, 8.143, 6.31], [0.825, 8.376, 10.77], [6.134, 4.733, 8.998], [9.126, 5.378, 7.511], [7.634, 10.082, 6.468], [3.843, 5.244, 7.504], [4.046, 2.751, 17.901], [6.052, 8.103, 21.713], [6.051, 10.826, 21.519], [8.414, 10.336, 16.654], [9.552, 8.102, 21.711], [7.804, 5.616, 23.474], [9.758, 5.082, 16.206], [8.452, 3.812, 15.214], [9.554, 10.826, 21.52], [0.801, 3.176, 23.524], [9.552, 4.323, 23.101], [0.737, 2.693, 17.863], [4.916, 9.863, 16.679], [4.301, 5.617, 23.474], [9.55, 2.852, 21.711], [3.849, 6.261, 16.322], [4.301, 8.425, 23.526], [7.802, 3.175, 23.53], [0.708, 8.144, 17.932], [0.75, 1.622, 19.795], [7.803, 4.416, 19.758], [9.553, 9.572, 23.103], [0.802, 8.424, 23.526], [0.803, 0.367, 23.477], [0.819, 10.369, 14.233], [2.512, 5.719, 19.438], [5.912, 5.743, 15.323], [7.719, 5.518, 16.995], [7.757, 6.932, 19.804], [9.381, 9.274, 18.1], [0.753, 6.661, 19.825], [0.801, 5.617, 23.474], [2.553, 4.322, 23.101], [9.274, 5.704, 19.4], [7.761, 1.645, 15.741], [3.696, 9.599, 18.25], [7.802, 0.365, 23.477], [1.03, 9.497, 19.384], [4.301, 8.066, 15.757], [9.554, 5.576, 21.517], [5.553, 3.869, 18.54], [2.553, 10.825, 21.52], [6.053, 5.577, 21.518], [6.053, 2.852, 21.714], [6.732, 9.61, 17.264], [6.053, 4.323, 23.101], [7.802, 6.988, 22.001], [1.066, 8.947, 16.15], [2.416, 6.758, 17.676], [9.976, 6.617, 17.583], [2.553, 2.851, 21.712], [8.06, 1.324, 19.817], [4.302, 3.176, 23.527], [4.302, 1.736, 22.002], [6.179, 5.59, 19.418], [7.803, 8.424, 23.528], [2.551, 5.576, 21.518], [2.552, 9.572, 23.102], [2.311, 3.936, 18.666], [4.301, 6.433, 19.875], [0.801, 6.987, 22.0], [6.053, 9.573, 23.103], [0.801, 1.736, 22.001], [2.552, 8.103, 21.71], [4.302, 0.366, 23.478], [4.994, 1.466, 16.72], [2.319, 1.465, 17.623], [2.643, 10.812, 19.335], [0.764, 3.689, 16.115], [7.801, 1.737, 22.003], [4.302, 6.988, 22.0], [9.695, 10.771, 19.473], [3.891, 4.064, 16.195], [9.41, 9.433, 15.246], [0.29, 9.535, 15.213], [6.496, 5.894, 16.57], [5.869, 3.229, 15.046], [2.391, 3.659, 14.451], [9.786, 4.118, 18.156], [5.596, 6.375, 17.537], [5.371, 7.395, 13.722], [1.46, 6.618, 14.311], [2.669, 6.011, 14.613], [9.665, 1.313, 17.61], [7.651, 2.823, 18.294], [4.037, 1.72, 19.736], [0.298, 6.156, 14.842], [8.679, 2.478, 15.148], [5.636, 10.08, 14.762], [9.811, 2.011, 14.531]]}, "run_times": ["melt and quench of 2 cells with the learned potential PET-MAD, 64 runs (162 atoms): 2,116 to 6,489 s each on 4 vCPUs (AMD EPYC, Intel Xeon).", "r²SCAN relaxation, 128 runs (162 atoms): 113 to 1,052 s each on 16 vCPUs (AMD EPYC, Intel Xeon).", "HSE06 single point, 4 runs (162 atoms): 430 to 796 s each on 16 vCPUs (AMD EPYC, Intel Xeon)."]}